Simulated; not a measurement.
{"formula": "CaLa3Rh2", "space_group": "C2/m", "property": "orbital make-up of the electronic states", "method": {"name": "r²SCAN, with Löwdin's projections of the states", "program": "our DFT code", "known_error": "In our tests on 61 crystals, our DFT code and VASP agreed within 0.05 eV on a centre and 1 point on a share nine times in ten, but another choice of orbitals often changes a share by 10 to 60% of itself, and typically moves a centre by 0.1 eV, or by 0.3 for an early metal's d and 0.7 for a metal's p."}, "notes": ["Our DFT code projects the states on free atoms' orbitals, made orthogonal by Löwdin's method, and our own script averages over energy, so counts and shares are approximate.", "A shell's centre is the mean energy of the middle 80% of its filled states, over all its element's atoms, and its marks are the means around their 10% and 90% points. Its count includes its share of the bonds, so a formally empty shell has one too.", "Energies are from the Fermi level, and states are counted down to −12 eV, or −17 for La 5d. A shell may have gaps between its marks, so its centre is a mean and needn't be a level. Weight in a distant band can pull a mark far out, and the centre too.", "Densities of states are of both spins, and are converged to about 5%, except beside narrow peaks and in dips. Those at the Fermi level are averaged over about 0.1 eV, so beside a steep edge they take in its tail.", "The rest of the states lies in shells that aren't named, such as most elements' outer s, or in no orbital, as between the atoms. Most metals' empty p shells aren't projected on, so their neighbours' counts and shares take in part of that weight.", "The empty d shell of Ca is projected on for the shares, and not for the counts.", "The d shells of Ca and La are wide enough to take in part of the neighbours' states, so their weight in the filled states and at the Fermi level can be too high.", "The f shell of La is empty in the free atom, so its count is mixed in from other states, and its weight in the filled states and at the Fermi level depends much on the projection."], "caution": "The crystal's structure or ground state is in some doubt; see the notes after the results.", "values": {"filled_shells": {"La 5d": {"electrons_per_atom": 2.1, "centre_eV": -1.84, "lower_mark_eV": -3.2, "upper_mark_eV": -0.3}, "La 4f": {"electrons_per_atom": 0.2, "centre_eV": -2.25, "lower_mark_eV": -3.1, "upper_mark_eV": -0.4}, "Rh 4d": {"electrons_per_atom": 8.4, "centre_eV": -2.64, "lower_mark_eV": -3.2, "upper_mark_eV": -2.1}}, "states_at_the_fermi_level_per_eV_per_atom": 0.78, "mean_states_per_eV_per_atom_in_ranges_from_the_fermi_level": {"−1.5 to 0 eV": 0.53, "−0.3 to 0 eV": 0.59, "0 to 0.3 eV": 0.94, "0 to 1.5 eV": 1.2}, "shares_at_the_fermi_level_percent": {"La 5d": 62, "Ca 3d": 8, "Rh 4d": 5, "La 4f": 5, "the rest": 21}, "states_at_the_fermi_level_per_eV_per_atom_of_its_element": {"Ca 3d": 0.35, "La 5d": 0.97, "La 4f": 0.072, "Rh 4d": 0.11}}, "structure": {"cell": {"a": 17.411, "b": 4.223, "c": 12.571, "beta": 124.14}, "sites": [["Ca", "4i", 0.0621, 0, 0.193], ["La", "4i", 0.1943, 0, 0.5655], ["La", "4i", 0.3174, 0, 0.9508], ["La", "4i", 0.4417, 0, 0.3143], ["Rh", "4i", 0.1277, 0, 0.8686], ["Rh", "4i", 0.3736, 0, 0.6129]], "relaxed_in": "r²SCAN", "starting_structure": "a calculated one from the Alexandria database"}, "ground_state": {"method": "r²SCAN", "program": "our DFT code", "energy_above_hull_meV_per_atom": 37, "magnetic_order": "ferromagnetic", "kind_of_order_is_decided_in_this_method": false}, "notes_on_the_results": {"notes": ["Within 1.5 eV of the Fermi level the density of states, per eV and atom and averaged over about 0.1 eV, is highest (2.10) at the upper end of that range. Within 1.5 eV of the Fermi level it is lowest (0.39) at −1.40 eV.", "The remaining notes are on the crystal's structure and ground state.", "The magnetic order is undecided, since the lowest states are too close to rank with confidence. DFT often gives a metal weak moments that the real one lacks, so this one's may not be real."]}, "run_times": {"this_property": ["Our DFT code, r²SCAN single point with density of states, 4 runs (12 atoms, 17×17×17 k-mesh for the density of states, spin-polarised): from 19 min (14×14×14 k-mesh) to 44 min (9×9×9 k-mesh) on 32 vCPUs, summing to 1.9 h.", "Of these, the runs added for the analysis of the shells (methods run: r²SCAN) used 35 vCPU-hours.", "Of these, the runs added for the analysis of the Fermi level (methods run: r²SCAN) used 27 vCPU-hours.", "A calculation may also rest on runs that weren't added for it."]}}